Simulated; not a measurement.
{"formula": "Cu2CdSiSe2S2", "space_group": "Fmm2", "property": "phonon spectrum", "method": {"name": "harmonic phonons by finite displacements in r²SCAN", "program": "The DFT code for the forces and phonopy 4.13 for the dynamical matrices, with our own scripts for the force constants, their interpolation and the sums", "known_error": "In our tests of r²SCAN on insulators without moments, the highest optical frequency at Γ, without any longitudinal shift, was typically 1.3% from the measured one (91 crystals) and the entropy at 298 K 1.2% (62), with nine in ten within about 6 and 4%, but one soft polar mode was 30% too low. Those tests had phonopy's usual interpolation, and not this one, which hasn't been tested against measurement. It's least sure for the softest sound waves, which it can make too stiff or too soft, and so for the displacements, above all in layers, chains or molecules."}, "notes": ["The force constants are from frozen waves at 5 distinct wavevectors, on a superlattice that is at least 11 Å across.", "The LO–TO splitting is from Born charges and ε∞ found by perturbation theory with r²SCAN.", "The optical frequencies at Γ are without the shift of the longitudinal modes.", "The sums over the modes are given whether or not the crystal survives to each temperature, and leave out anharmonicity and thermal expansion.", "An instability between the calculated wavevectors could be missed, as could a weak one to a uniform strain.", "The Debye temperature is that of a Debye spectrum with the same mean frequency, and can lie far from the usual one, which rests on the sound waves.", "Wavevectors q are in the reciprocal axes of the conventional cell.", "The remaining notes are on the crystal's structure and ground state.", "r²SCAN puts Cu's and Ag's filled d levels too high, so such a compound's gap is typically 0.6 to 1.1 eV too narrow, and can close."], "structure": {"cell": {"a": 7.89, "b": 7.926, "c": 10.578}, "sites": [["Cu", "8b", 0.25, 0.25, 0], ["Cd", "4a", 0, 0, 0.2286], ["Si", "4a", 0, 0, 0.7305], ["Se", "8c", 0, 0.2241, 0.8669], ["S", "8d", 0.2169, 0, 0.6061]], "relaxed_in": "r²SCAN", "starting_structure": "a calculated one from the Open Quantum Materials Database"}, "values": {"has_imaginary_modes": false, "highest_frequency_cm-1": 489, "optical_frequencies_at_gamma_cm-1": [51, 53, 72, 79, 105, 111, 145, 154, 164, 182, 190, 201, 209, 256, 266, 271, 292, 312, 393, 462, 463], "highest_longitudinal_frequency_at_gamma_cm-1": 489, "frequencies_at_zone_boundary_cm-1": {"q = (0, 1, 0)": [43, 47, 53, 55, 65, 70, 90, 94, 131, 149, 162, 172, 178, 185, 203, 211, 247, 261, 264, 290, 314, 404, 478, 478], "q = (1/2, 1/2, 1/2)": [46, 52, 66, 67, 71, 88, 94, 101, 120, 146, 153, 168, 176, 182, 201, 210, 243, 263, 281, 284, 312, 408, 461, 478], "q = (0, 0, 1)": [47, 50, 58, 62, 65, 65, 93, 108, 113, 143, 163, 169, 185, 186, 200, 214, 247, 253, 270, 290, 315, 405, 470, 484], "q = (1, 0, 0)": [48, 50, 53, 54, 62, 72, 85, 92, 134, 150, 159, 171, 176, 183, 196, 201, 251, 271, 273, 297, 307, 414, 465, 481]}, "dispersion_cm-1": {"(ζ, 0, 0)": {"ζ = 0": [0, 0, 0, 51, 54, 72, 79, 105, 112, 145, 154, 175, 182, 190, 201, 210, 264, 266, 271, 292, 312, 393, 463, 489], "ζ = 1/4*": [22, 30, 48, 51, 58, 71, 83, 101, 112, 148, 154, 174, 181, 189, 196, 209, 254, 271, 273, 292, 313, 396, 462, 487], "ζ = 1/2*": [39, 51, 51, 60, 68, 81, 89, 90, 116, 152, 153, 170, 179, 187, 191, 206, 247, 271, 276, 294, 313, 403, 463, 483], "ζ = 3/4*": [48, 54, 56, 58, 62, 78, 85, 91, 128, 150, 157, 170, 177, 184, 192, 204, 248, 271, 275, 296, 309, 411, 466, 479], "ζ = 1": [48, 50, 53, 54, 62, 72, 85, 92, 134, 150, 159, 171, 176, 183, 196, 201, 251, 271, 273, 297, 307, 414, 465, 481]}, "(0, ζ, 0)": {"ζ = 0": [0, 0, 0, 53, 53, 72, 79, 105, 111, 145, 160, 164, 182, 195, 201, 209, 256, 266, 274, 292, 312, 411, 462, 463], "ζ = 1/4*": [22, 29, 47, 53, 60, 72, 84, 105, 107, 149, 156, 166, 183, 185, 209, 209, 254, 264, 276, 288, 312, 411, 463, 464], "ζ = 1/2*": [38, 48, 53, 57, 72, 89, 92, 93, 106, 148, 156, 169, 177, 182, 210, 212, 249, 261, 279, 282, 312, 409, 466, 469], "ζ = 3/4*": [44, 51, 54, 57, 70, 75, 88, 97, 122, 148, 161, 172, 179, 179, 208, 211, 246, 260, 269, 287, 314, 406, 474, 475], "ζ = 1": [43, 47, 53, 55, 65, 70, 90, 94, 131, 149, 162, 172, 178, 185, 203, 211, 247, 261, 264, 290, 314, 404, 478, 478]}, "(0, 0, ζ)": {"ζ = 0": [0, 0, 0, 51, 53, 72, 80, 105, 111, 152, 154, 164, 182, 190, 202, 209, 256, 268, 271, 292, 314, 393, 462, 484], "ζ = 1/4*": [20, 20, 33, 52, 53, 70, 81, 103, 111, 152, 155, 166, 183, 189, 202, 209, 255, 266, 271, 291, 314, 394, 463, 484], "ζ = 1/2*": [36, 36, 55, 55, 57, 67, 86, 100, 110, 150, 159, 168, 184, 188, 201, 211, 251, 260, 270, 291, 314, 399, 466, 484], "ζ = 3/4*": [45, 46, 57, 61, 63, 64, 95, 103, 109, 146, 162, 169, 184, 187, 201, 213, 248, 255, 270, 290, 315, 403, 469, 484], "ζ = 1": [47, 50, 58, 62, 65, 65, 93, 108, 113, 143, 163, 169, 185, 186, 200, 214, 247, 253, 270, 290, 315, 405, 470, 484]}}, "density_of_states": {"bin_width_cm-1": 25, "percent_of_modes": [0, 6, 16, 10, 4, 4, 10, 9, 7, 4, 7, 6, 4, 0, 0, 0, 4, 0, 5, 4]}, "mean_frequency_cm-1": 194, "mean_frequency_by_element_cm-1": {"Cu": 113, "Cd": 95, "Si": 363, "Se": 163, "S": 270}, "debye_temperature_of_the_mean_frequency_K": 372, "widest_gap_cm-1": 75, "branch_groups": [{"branches": 9, "range_cm-1": [0, 134], "kinetic_energy_percent": {"Cu": 47, "Cd": 25, "Se": 18}}, {"branches": 7, "range_cm-1": [143, 214], "kinetic_energy_percent": {"Se": 54, "Cu": 21}}, {"branches": 4, "range_cm-1": [242, 297], "kinetic_energy_percent": {"S": 81}}, {"branches": 1, "range_cm-1": [307, 318], "kinetic_energy_percent": {"S": 73, "Si": 13, "Se": 12}}, {"branches": 1, "range_cm-1": [393, 414], "kinetic_energy_percent": {"Si": 82, "Se": 14}}, {"branches": 2, "range_cm-1": [461, 489], "kinetic_energy_percent": {"Si": 63, "S": 36}}], "zero_point_energy_meV_per_atom": 36.0, "vibrational_free_energy_meV_per_atom": {"50 K": 35, "100 K": 31, "200 K": 11, "298 K": -19, "600 K": -153, "1000 K": -388}, "vibrational_entropy_J_per_K_mol_atoms": {"50 K": 4.8, "100 K": 12.5, "200 K": 24.9, "298 K": 33.5, "600 K": 50.1, "1000 K": 62.6}, "isochoric_heat_capacity_J_per_K_mol_atoms": {"50 K": 7.8, "100 K": 14.6, "200 K": 20.6, "298 K": 22.7, "600 K": 24.3, "1000 K": 24.7}, "isochoric_specific_heat_at_298_K_J_per_g_K": 0.371, "mean_on_site_force_constant_N_per_m": {"Cu": 60, "Cd": 86, "Si": 248, "Se": 151, "S": 157}, "rms_displacement_along_one_axis_at_298_K_Å": {"Cu": 0.132, "Cd": 0.126, "Si": 0.088, "Se": 0.099, "S": 0.098}, "rms_displacement_along_one_axis_at_0_K_Å": {"Cu": 0.054, "Cd": 0.046, "Si": 0.048, "Se": 0.042, "S": 0.051}, "rms_displacement_by_axis_at_298_K_Å": {"Cu": {"a": 0.135, "b": 0.125, "c": 0.136}, "Cd": {"a": 0.122, "b": 0.119, "c": 0.137}, "Si": {"a": 0.089, "b": 0.088, "c": 0.086}, "Se": {"a": 0.105, "b": 0.095, "c": 0.097}, "S": {"a": 0.095, "b": 0.1, "c": 0.099}}}, "ground_state": {"method": "r²SCAN", "program": "dft", "energy_above_hull_meV_per_atom": 15, "magnetic_order": "none"}, "notes_on_the_results": {"notes": ["For the interpolation, each force constant, apart from the dipoles' part, which is summed by Ewald's method, is shared among its pair's periodic images, with weights that fall as the seventh power of their distance, and the shares are then adjusted to meet Born and Huang's conditions of rotational invariance and zero stress. That leaves the modes at the superlattice's own wavevectors as they were calculated.", "The zone's boundary is listed only where a wave doubles the cell. The softest mode there has 63% of its kinetic energy on Cu and 30% on Se. Cu moves furthest.", "The dispersion's lines are in the reciprocal axes of the conventional cell, and run from Γ up to the wave that doubles the primitive cell. A point with * is interpolated, which is least sure for the lowest branches, and can make a real mode imaginary, or an imaginary one real. At ζ = 0 the longitudinal modes have their shift for that direction."]}, "run_times": {"this_property": ["r²SCAN single point, 15 runs (8 atoms, 128 k-points): 21 to 32 s each on 4 vCPUs (AMD EPYC), summing to 6.8 min.", "r²SCAN single point, 48 runs (16 atoms, 64 k-points): 11 to 24 s each on 16 vCPUs (AMD EPYC), summing to 14 min.", "r²SCAN DFPT permittivity and Born charges with their ground state (8 atoms, 128 k-points, further k-points of its own for the field's response): 85 s on 16 vCPUs (AMD EPYC).", "phonopy, phonon spectrum and thermal properties from given force constants (8 atoms): 2 s on 4 vCPUs (AMD EPYC).", "phonopy, phonon spectrum and thermal properties from given force constants (8 atoms): 12 s on 1 vCPU (Intel Xeon).", "phonopy, phonon density of states from given force constants (8 atoms): 5 s on 1 vCPU (Intel Xeon).", "phonopy, phonon dispersion from given force constants (8 atoms): 1 s on 1 vCPU (Intel Xeon).", "Together these used 4.5 vCPU-hours."]}}